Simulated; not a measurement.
{"material": "TaCr₂ on SiGe(001)", "family": "metallic compounds on silicon and germanium", "design": {"semiconductor": "SiGe", "face": "(001)", "contact": "TaCr2"}, "name": "TaCr₂ on SiGe(001)", "semiconductor": "SiGe", "semiconductor_face": "(001)", "contact": "TaCr2", "contact_structure": "relaxed from COD 1527318", "contact_space_group": "P6_3/mmc", "spin": "none, so any magnetic order is left out", "terminating_element": null, "segregated_element": null, "method": "Periodic cells of alternating semiconductor and contact, each with two interfaces and its own orientation of the contact, which takes the strain. The learned potential PET-MAD chose each cell's endings and arrangement. Our DFT code then relaxed all but the semiconductor's middle in r²SCAN (PAW, 480 eV). A barrier joins r²SCAN's Fermi level to the bulk's HSE06 band edges through the electrostatic potential in that middle, with spin–orbit coupling in the valence edge. It and the interface energy are means of the cell's two interfaces. The interface energy is against the bulk semiconductor and the strained contact, whose strain energy is the learned potential's, at the chemical potentials given, which are in the middle of any range that is left free, and against the pure element for any added atoms. That with no reservoir has each cell at the potentials that favour it least, of those that the two crystals allow. A relaxation has settled once its forces are under 0.12 eV/Å and the next step promises under 0.03 eV, or once they are under 0.35 eV/Å and two steps have gained under 0.03 eV.", "check_against_measurements": {"summary": "This method failed its comparison with measurements on such contacts. Against published barriers of 12 compound contacts on Si and Ge, half of them sputtered nitrides and most with one reading, it was 0.30 eV off (root mean square). The difference between two contacts was 0.36 eV off, which is worse than the 0.26 eV of predicting none, and had the right sign in only 7 of 18 pairs that differ by 0.2 eV or more. Three of the nitrides, including the worst miss, had an amorphous layer at the interface, which the calculation lacks, but it fails without them too. SiGe and interface energies are unchecked. So these values are this method's, and aren't known to be a real contact's.", "properties": {}}, "notes": ["every interface is clean and at 0 K; the search lets the outer 3 to 4 Å of each crystal mix, which for a reactive metal can take up most or all of the contact, as that may be only 11 Å thick", "the search is short and can miss the lowest arrangement, and the barriers have no image lowering or band bending", "the k-mesh is shifted to leave out the zone's centre, so states at a band's very edge aren't sampled; a negative barrier means that the Fermi level lies in the band, and its size is rough", "VASP supplied the band edges' small steps from the k-mesh to the true extrema, and the spin–orbit shift", "SiGe is an ordered crystal, which stands for the alloy with equal parts"], "caution": "Some of these results are doubtful; see the notes after them.", "electron_barrier_eV": 0.62, "hole_barrier_eV": 0.42, "hse06_band_gap_eV": 1.03, "interface_energy_J_per_m2": 0.85, "interface_energy_with_no_reservoir_J_per_m2": 0.98, "values_are": "means over the cells", "cells_without_a_result": 0, "barrier_standard_error_eV": 0.14, "barrier_standard_error_is": "from the 0.14 eV by which such a contact's cells usually scatter", "chemical_potentials_against_the_elements_eV": {"Si": 0.01, "Ge": 0.01, "Ta": -0.17, "Cr": -0.08}, "cells": [{"contact_face": "(10-10)", "contact_strains_percent": [-1.6, -6.4], "area_angstrom2": 107.6, "formula": "Cr75Ge63Si71Ta47", "electron_barrier_eV": 0.62, "hole_barrier_eV": 0.42, "interface_energy_J_per_m2": 0.85, "rough_electron_barriers_at_the_semiconductors_upper_and_lower_faces_from_the_field_in_its_middle_eV": [0.55, 0.69], "k_mesh": [4, 2, 1], "largest_force_eV_per_angstrom": 0.086, "relaxation_settled": true, "thickest_mixed_layer_angstrom": 1.9, "contact_atoms": 122, "contact_atoms_over_3.6_angstrom_from_the_semiconductors": 77, "structure_from_the_learned_potential": {"lattice_angstrom": [[3.921, 7.841, 0.0], [-11.762, 3.921, 0.0], [-2.332, -2.627, 40.912]], "species": ["Cr", "Cr", "Cr", "Cr", "Cr", "Cr", "Cr", "Cr", "Cr", "Cr", "Cr", "Cr", "Ta", "Cr", "Ta", "Ta", "Ta", "Ta", "Ta", "Cr", "Cr", "Ta", "Ta", "Si", "Ta", "Ta", "Ge", "Ta", "Ta", "Cr", "Si", "Si", "Si", "Si", "Si", "Si", "Ge", "Si", "Ge", "Ge", "Ge", "Ge", "Ge", "Si", "Si", "Si", "Si", "Si", "Si", "Si", "Ge", "Ge", "Ge", "Ge", "Ge", "Ge", "Ge", "Si", "Si", "Si", "Si", "Si", "Si", "Si", "Ge", "Ge", "Ge", "Ge", "Ge", "Ge", "Ge", "Si", "Si", "Si", "Si", "Si", "Si", "Si", "Ge", "Ge", "Ge", "Ge", "Ge", "Ge", "Ge", "Si", "Si", "Si", "Si", "Si", "Si", "Si", "Ge", "Ge", "Ge", "Ge", "Ge", "Ge", "Ge", "Si", "Si", "Si", "Si", "Si", "Si", "Si", "Ge", "Ge", "Ge", "Ge", "Ge", "Ge", "Ge", "Si", "Si", "Si", "Si", "Si", "Si", "Si", "Ge", "Ge", "Ge", "Ge", "Ge", "Ge", "Ge", "Si", "Si", "Si", "Si", "Si", "Si", "Si", "Ge", "Ge", "Ge", "Ge", "Ge", "Ge", "Ge", "Si", "Si", "Si", "Si", "Si", "Si", "Si", "Ge", "Ge", "Ge", "Ge", "Ge", "Ge", "Si", "Ta", "Ta", "Ge", "Si", "Si", "Cr", "Ta", "Ta", "Cr", "Si", "Ta", "Si", "Si", "Si", "Cr", "Cr", "Ta", "Ta", "Ta", "Ta", "Cr", "Ta", "Ta", "Cr", "Cr", "Cr", "Cr", "Cr", "Cr", "Cr", "Cr", "Cr", "Cr", "Cr", "Cr", "Cr", "Cr", "Cr", "Cr", "Cr", "Cr", "Ta", "Ta", "Ta", "Ta", "Ta", "Ta", "Cr", "Cr", "Cr", "Cr", "Cr", "Cr", "Ta", "Ta", "Ta", "Ta", "Ta", "Ta", "Cr", "Cr", "Cr", "Cr", "Cr", "Cr", "Cr", "Cr", "Cr", "Cr", "Cr", "Cr", "Cr", "Cr", "Cr", "Cr", "Cr", "Cr", "Ta", "Ta", "Ta", "Ta", "Ta", "Ta", "Cr", "Cr", "Cr", "Cr", "Cr", "Cr", "Ta", "Ta", "Ta", "Ta", "Ta", "Ta", "Cr", "Cr", "Cr", "Cr", "Cr", "Cr"], "cartesian_positions_angstrom": [[-0.827, 2.145, -15.722], [-3.434, 6.106, -15.679], [-0.173, 8.032, -15.706], [-9.298, 8.021, -15.672], [-6.692, 4.14, -15.638], [-6.04, 9.988, -15.63], [-2.441, 8.062, -14.969], [0.13, 4.089, -14.987], [-1.124, 6.068, -14.963], [-10.278, 6.04, -14.919], [-3.725, 10.014, -14.891], [-8.989, 4.14, -14.888], [1.487, 6.215, -14.346], [-2.46, 1.178, -14.331], [-7.741, 11.674, -14.295], [-4.966, 2.434, -14.278], [-7.622, 6.345, -14.225], [-2.524, 3.933, -14.229], [-5.108, 7.855, -14.172], [-5.099, 5.184, -14.159], [-7.712, 9.02, -14.078], [-0.448, 2.377, -12.873], [-3.024, 6.34, -12.845], [-0.511, 5.059, -12.807], [-9.771, 7.763, -12.811], [-5.626, 10.289, -12.758], [-2.824, 9.046, -12.74], [-7.121, 3.897, -12.709], [-0.435, 7.745, -12.716], [-9.578, 5.159, -12.67], [2.15, 7.758, -12.43], [-3.084, 2.227, -12.28], [-4.476, 4.173, -12.146], [-7.107, 8.034, -11.975], [-11.378, 4.006, -11.546], [-4.693, 7.935, -11.492], [-7.815, 5.889, -10.831], [-4.006, 10.01, -10.463], [-0.096, 6.333, -10.416], [-3.947, 5.835, -10.341], [0.107, 2.214, -10.326], [-7.684, 9.796, -10.287], [-0.004, 9.13, -10.216], [1.945, 5.908, -9.122], [-2.055, 9.78, -9.114], [-5.998, 5.877, -9.135], [-9.647, 5.942, -9.097], [-1.975, 5.879, -8.976], [-1.917, 1.858, -8.976], [-5.776, 9.881, -8.876], [-5.915, 3.915, -7.71], [-9.772, 7.88, -7.686], [-1.988, 3.875, -7.641], [-5.882, 7.819, -7.644], [-2.02, 7.858, -7.619], [2.014, 7.782, -7.584], [-9.769, 4.03, -7.596], [0.034, 0.004, -6.214], [0.01, 3.916, -6.274], [-7.817, 3.93, -6.236], [-7.842, 7.856, -6.252], [-0.01, 7.839, -6.258], [-3.956, 3.924, -6.268], [-3.949, 7.827, -6.225], [0.0, 1.96, -4.852], [0.0, 5.881, -4.852], [-7.841, 5.881, -4.852], [-7.841, 9.802, -4.852], [-3.921, 1.96, -4.852], [-3.921, 5.881, -4.852], [-3.921, 9.802, -4.852], [-5.881, 9.802, -3.465], [-9.802, 5.881, -3.465], [-5.881, 1.96, -3.465], [-5.881, 5.881, -3.465], [1.96, 5.881, -3.465], [-1.96, 1.96, -3.465], [-1.96, 5.881, -3.465], [-9.802, 3.921, -2.079], [1.96, 3.921, -2.079], [-5.881, 3.921, -2.079], [-5.881, 7.841, -2.079], [1.96, 7.841, -2.079], [-1.96, 3.921, -2.079], [-1.96, 7.841, -2.079], [-3.921, 7.841, -0.693], [-7.841, 3.921, -0.693], [0.0, 7.841, -0.693], [-3.921, 3.921, -0.693], [-7.841, 7.841, -0.693], [0.0, 0.0, -0.693], [0.0, 3.921, -0.693], [-3.921, 9.802, 0.693], [-7.841, 5.881, 0.693], [-3.921, 1.96, 0.693], [-3.921, 5.881, 0.693], [-7.841, 9.802, 0.693], [0.0, 1.96, 0.693], [0.0, 5.881, 0.693], [-1.96, 5.881, 2.079], [-5.881, 1.96, 2.079], [1.96, 5.881, 2.079], [-1.96, 1.96, 2.079], [-5.881, 5.881, 2.079], [-5.881, 9.802, 2.079], [-9.802, 5.881, 2.079], [-1.96, 7.841, 3.465], [-5.881, 3.921, 3.465], [1.96, 7.841, 3.465], [-1.96, 3.921, 3.465], [-5.881, 7.841, 3.465], [-9.802, 3.921, 3.465], [1.96, 3.921, 3.465], [0.0, 3.921, 4.852], [0.0, 7.841, 4.852], [-7.841, 7.841, 4.852], [0.0, 0.0, 4.852], [-3.921, 3.921, 4.852], [-3.921, 7.841, 4.852], [-7.841, 3.921, 4.852], [0.017, 5.884, 6.269], [-3.907, 1.956, 6.205], [-7.87, 9.812, 6.263], [0.02, 1.948, 6.226], [-3.93, 5.89, 6.281], [-3.968, 9.775, 6.232], [-7.834, 5.898, 6.234], [-1.967, 9.783, 7.536], [-1.946, 1.877, 7.582], [-9.786, 5.976, 7.621], [-1.942, 5.844, 7.666], [-5.924, 9.769, 7.666], [-5.921, 5.914, 7.687], [1.964, 5.927, 7.72], [-9.713, 3.969, 8.903], [-5.903, 3.862, 8.926], [-1.875, 3.779, 8.952], [-1.886, 7.884, 8.98], [1.943, 3.979, 9.12], [-6.146, 7.847, 9.162], [1.939, 7.895, 9.15], [-3.988, 7.886, 10.158], [-3.895, 3.72, 10.18], [-11.591, 4.003, 10.3], [-7.82, 3.848, 10.378], [-0.044, 3.95, 10.545], [-0.067, 7.9, 10.641], [-8.174, 7.849, 10.916], [-3.516, 5.804, 11.16], [-1.082, 5.85, 11.638], [0.96, 2.031, 11.688], [-3.899, 9.72, 11.729], [-4.34, 2.116, 11.97], [-7.201, 5.375, 12.095], [2.016, 5.44, 12.23], [-5.765, 7.589, 12.277], [3.208, 7.744, 12.611], [-7.233, 9.555, 12.874], [-2.168, 1.934, 13.001], [-4.822, 5.309, 13.077], [0.188, 4.349, 13.281], [-8.905, 7.056, 13.399], [0.351, 7.141, 13.469], [-8.982, 4.341, 13.519], [-2.126, 8.248, 13.597], [-6.292, 3.109, 13.595], [-4.767, 9.586, 14.066], [0.481, 1.764, 14.077], [-2.035, 5.573, 14.111], [-6.719, 8.303, 14.883], [-1.534, 0.537, 14.929], [2.458, 5.628, 14.907], [-6.719, 5.669, 14.932], [-4.093, 1.745, 14.96], [-4.163, 7.101, 14.99], [-4.086, 4.39, 15.018], [-6.838, 11.043, 15.082], [-1.566, 3.234, 15.132], [-9.347, 5.397, 15.649], [-0.13, 5.41, 15.672], [1.097, 3.498, 15.67], [-2.829, 9.312, 15.694], [-8.084, 3.488, 15.712], [-1.484, 7.371, 15.766], [-8.374, 7.381, 16.365], [0.785, 7.374, 16.413], [-5.786, 3.448, 16.441], [-5.118, 9.308, 16.491], [0.116, 1.493, 16.517], [-2.474, 5.412, 16.54], [-2.204, 1.489, 17.198], [-4.822, 5.428, 17.197], [-7.423, 9.327, 17.178], [-3.478, 3.424, 17.229], [-6.084, 7.34, 17.165], [3.056, 7.339, 17.193], [-0.935, 9.101, 17.884], [-7.467, 5.183, 17.858], [1.703, 5.169, 17.859], [-3.42, 7.609, 17.891], [-9.949, 3.693, 17.909], [-0.782, 3.693, 17.935], [-3.476, 10.323, 17.939], [-9.985, 6.399, 17.918], [-0.834, 6.397, 17.952], [-2.828, 2.476, 19.359], [-5.442, 6.395, 19.358], [-8.048, 10.311, 19.364], [-5.392, 3.694, 19.381], [-7.992, 7.606, 19.367], [1.157, 7.605, 19.371], [-2.886, 5.181, 19.392], [-5.499, 9.095, 19.382], [-0.266, 1.25, 19.392], [-8.036, 3.446, 20.102], [1.126, 3.438, 20.1], [-1.502, 7.367, 20.1], [-2.842, 9.349, 20.105], [-9.368, 5.426, 20.102], [-0.214, 5.424, 20.098], [-6.413, 11.292, 20.846], [-1.186, 3.446, 20.834], [-3.811, 7.379, 20.837], [-7.075, 5.418, 20.842], [2.088, 5.406, 20.834], [-0.542, 9.335, 20.835], [-3.5, 3.462, 21.567], [-6.112, 7.392, 21.585], [3.044, 7.376, 21.578], [-4.779, 5.411, 21.579], [-7.379, 9.318, 21.585], [-2.16, 1.474, 21.567], [-6.155, 3.231, 22.302], [-8.756, 7.131, 22.304], [0.386, 7.134, 22.281], [-4.73, 9.577, 22.303], [0.507, 1.715, 22.3], [-2.117, 5.646, 22.282], [-8.7, 4.431, 22.327], [0.449, 4.43, 22.303], [-2.172, 8.355, 22.31], [-4.126, 4.442, 23.724], [-6.738, 8.367, 23.777], [2.403, 8.331, 23.736], [-6.688, 5.67, 23.811], [2.48, 5.636, 23.781], [-4.081, 1.735, 23.771], [-4.196, 7.149, 23.777], [-6.806, 11.053, 23.808], [-1.582, 3.19, 23.734], [-9.336, 5.405, 24.516], [-0.194, 5.373, 24.431], [-2.813, 9.348, 24.478], [-8.067, 3.49, 24.508], [1.098, 3.445, 24.469], [-1.545, 7.404, 24.445]]}, "structure_relaxed_in_r2scan": {"lattice_angstrom": [[3.921, 7.841, 0.0], [-11.762, 3.921, 0.0], [-2.38, -2.635, 40.94]], "species": ["Cr", "Cr", "Cr", "Cr", "Cr", "Cr", "Cr", "Cr", "Cr", "Cr", "Cr", "Cr", "Ta", "Cr", "Ta", "Ta", "Ta", "Ta", "Ta", "Cr", "Cr", "Ta", "Ta", "Si", "Ta", "Ta", "Ge", "Ta", "Ta", "Cr", "Si", "Si", "Si", "Si", "Si", "Si", "Ge", "Si", "Ge", "Ge", "Ge", "Ge", "Ge", "Si", "Si", "Si", "Si", "Si", "Si", "Si", "Ge", "Ge", "Ge", "Ge", "Ge", "Ge", "Ge", "Si", "Si", "Si", "Si", "Si", "Si", "Si", "Ge", "Ge", "Ge", "Ge", "Ge", "Ge", "Ge", "Si", "Si", "Si", "Si", "Si", "Si", "Si", "Ge", "Ge", "Ge", "Ge", "Ge", "Ge", "Ge", "Si", "Si", "Si", "Si", "Si", "Si", "Si", "Ge", "Ge", "Ge", "Ge", "Ge", "Ge", "Ge", "Si", "Si", "Si", "Si", "Si", "Si", "Si", "Ge", "Ge", "Ge", "Ge", "Ge", "Ge", "Ge", "Si", "Si", "Si", "Si", "Si", "Si", "Si", "Ge", "Ge", "Ge", "Ge", "Ge", "Ge", "Ge", "Si", "Si", "Si", "Si", "Si", "Si", "Si", "Ge", "Ge", "Ge", "Ge", "Ge", "Ge", "Ge", "Si", "Si", "Si", "Si", "Si", "Si", "Si", "Ge", "Ge", "Ge", "Ge", "Ge", "Ge", "Si", "Ta", "Ta", "Ge", "Si", "Si", "Cr", "Ta", "Ta", "Cr", "Si", "Ta", "Si", "Si", "Si", "Cr", "Cr", "Ta", "Ta", "Ta", "Ta", "Cr", "Ta", "Ta", "Cr", "Cr", "Cr", "Cr", "Cr", "Cr", "Cr", "Cr", "Cr", "Cr", "Cr", "Cr", "Cr", "Cr", "Cr", "Cr", "Cr", "Cr", "Ta", "Ta", "Ta", "Ta", "Ta", "Ta", "Cr", "Cr", "Cr", "Cr", "Cr", "Cr", "Ta", "Ta", "Ta", "Ta", "Ta", "Ta", "Cr", "Cr", "Cr", "Cr", "Cr", "Cr", "Cr", "Cr", "Cr", "Cr", "Cr", "Cr", "Cr", "Cr", "Cr", "Cr", "Cr", "Cr", "Ta", "Ta", "Ta", "Ta", "Ta", "Ta", "Cr", "Cr", "Cr", "Cr", "Cr", "Cr", "Ta", "Ta", "Ta", "Ta", "Ta", "Ta", "Cr", "Cr", "Cr", "Cr", "Cr", "Cr"], "cartesian_positions_angstrom": [[-0.767, 2.16, -15.733], [-3.393, 6.117, -15.667], [-0.12, 8.062, -15.707], [-9.274, 8.036, -15.712], [-6.661, 4.163, -15.666], [-6.001, 10.01, -15.658], [-2.408, 8.076, -14.953], [0.175, 4.109, -14.991], [-1.083, 6.084, -14.963], [-10.234, 6.048, -14.946], [-3.688, 10.045, -14.881], [-8.965, 4.166, -14.904], [1.53, 6.243, -14.37], [-2.438, 1.2, -14.36], [-7.72, 11.684, -14.311], [-4.915, 2.443, -14.272], [-7.588, 6.388, -14.294], [-2.482, 3.934, -14.218], [-5.072, 7.884, -14.19], [-5.097, 5.207, -14.163], [-7.68, 9.044, -14.111], [-0.406, 2.397, -12.878], [-2.983, 6.39, -12.877], [-0.461, 5.061, -12.791], [-9.711, 7.777, -12.831], [-5.545, 10.339, -12.781], [-2.756, 9.076, -12.685], [-7.08, 3.936, -12.772], [-0.391, 7.741, -12.671], [-9.511, 5.174, -12.713], [2.178, 7.801, -12.426], [-3.023, 2.244, -12.224], [-4.415, 4.193, -12.144], [-7.074, 8.071, -11.963], [-11.337, 4.019, -11.568], [-4.714, 7.913, -11.478], [-7.894, 5.898, -10.81], [-4.016, 9.975, -10.448], [-0.065, 6.37, -10.38], [-3.954, 5.806, -10.343], [0.018, 2.2, -10.295], [-7.718, 9.821, -10.308], [-0.032, 9.134, -10.21], [1.944, 5.903, -9.058], [-2.071, 9.776, -9.089], [-6.026, 5.864, -9.135], [-9.717, 5.945, -9.068], [-1.969, 5.874, -8.979], [-1.952, 1.833, -8.938], [-5.806, 9.88, -8.889], [-5.918, 3.911, -7.694], [-9.79, 7.864, -7.648], [-1.996, 3.872, -7.636], [-5.893, 7.817, -7.657], [-2.021, 7.85, -7.609], [2.0, 7.776, -7.54], [-9.776, 4.017, -7.589], [0.036, 0.002, -6.199], [-0.007, 3.914, -6.261], [-7.827, 3.926, -6.231], [-7.842, 7.857, -6.246], [-0.021, 7.835, -6.241], [-3.957, 3.926, -6.261], [-3.959, 7.825, -6.225], [0.0, 1.96, -4.852], [0.0, 5.881, -4.852], [-7.841, 5.881, -4.852], [-7.841, 9.802, -4.852], [-3.921, 1.96, -4.852], [-3.921, 5.881, -4.852], [-3.921, 9.802, -4.852], [-5.881, 9.802, -3.465], [-9.802, 5.881, -3.465], [-5.881, 1.96, -3.465], [-5.881, 5.881, -3.465], [1.96, 5.881, -3.465], [-1.96, 1.96, -3.465], [-1.96, 5.881, -3.465], [-9.802, 3.921, -2.079], [1.96, 3.921, -2.079], [-5.881, 3.921, -2.079], [-5.881, 7.841, -2.079], [1.96, 7.841, -2.079], [-1.96, 3.921, -2.079], [-1.96, 7.841, -2.079], [-3.921, 7.841, -0.693], [-7.841, 3.921, -0.693], [0.0, 7.841, -0.693], [-3.921, 3.921, -0.693], [-7.841, 7.841, -0.693], [0.0, 0.0, -0.693], [0.0, 3.921, -0.693], [-3.921, 9.802, 0.693], [-7.841, 5.881, 0.693], [-3.921, 1.96, 0.693], [-3.921, 5.881, 0.693], [-7.841, 9.802, 0.693], [0.0, 1.96, 0.693], [0.0, 5.881, 0.693], [-1.96, 5.881, 2.079], [-5.881, 1.96, 2.079], [1.96, 5.881, 2.079], [-1.96, 1.96, 2.079], [-5.881, 5.881, 2.079], [-5.881, 9.802, 2.079], [-9.802, 5.881, 2.079], [-1.96, 7.841, 3.465], [-5.881, 3.921, 3.465], [1.96, 7.841, 3.465], [-1.96, 3.921, 3.465], [-5.881, 7.841, 3.465], [-9.802, 3.921, 3.465], [1.96, 3.921, 3.465], [0.0, 3.921, 4.852], [0.0, 7.841, 4.852], [-7.841, 7.841, 4.852], [0.0, 0.0, 4.852], [-3.921, 3.921, 4.852], [-3.921, 7.841, 4.852], [-7.841, 3.921, 4.852], [0.029, 5.881, 6.262], [-3.903, 1.961, 6.196], [-7.851, 9.812, 6.256], [0.032, 1.947, 6.225], [-3.912, 5.89, 6.28], [-3.956, 9.775, 6.23], [-7.828, 5.896, 6.235], [-1.956, 9.782, 7.529], [-1.943, 1.881, 7.56], [-9.776, 5.962, 7.63], [-1.921, 5.854, 7.664], [-5.905, 9.765, 7.662], [-5.906, 5.905, 7.672], [1.982, 5.912, 7.701], [-9.72, 3.96, 8.925], [-5.918, 3.857, 8.919], [-1.862, 3.783, 8.942], [-1.803, 7.895, 8.99], [1.96, 3.979, 9.121], [-6.098, 7.834, 9.143], [1.926, 7.886, 9.111], [-3.939, 7.85, 10.075], [-3.905, 3.695, 10.152], [-11.618, 4.034, 10.291], [-7.817, 3.773, 10.396], [-0.043, 3.959, 10.539], [-0.003, 7.904, 10.676], [-8.218, 7.871, 10.985], [-3.588, 5.791, 11.123], [-1.175, 5.866, 11.606], [0.974, 2.029, 11.675], [-3.853, 9.629, 11.726], [-4.245, 2.158, 12.033], [-7.235, 5.357, 12.108], [1.928, 5.386, 12.248], [-5.806, 7.592, 12.163], [3.131, 7.734, 12.595], [-7.253, 9.573, 12.806], [-1.986, 2.119, 12.944], [-4.89, 5.326, 13.035], [0.001, 4.196, 13.143], [-8.977, 7.027, 13.429], [0.295, 7.151, 13.451], [-9.107, 4.319, 13.405], [-2.142, 8.235, 13.579], [-6.306, 3.113, 13.585], [-4.832, 9.605, 14.002], [0.462, 1.757, 14.074], [-2.04, 5.613, 14.095], [-6.766, 8.316, 14.882], [-1.558, 0.576, 14.915], [2.422, 5.624, 14.87], [-6.742, 5.695, 14.922], [-4.101, 1.767, 14.93], [-4.195, 7.12, 14.966], [-4.064, 4.404, 14.976], [-6.87, 11.058, 15.07], [-1.55, 3.269, 15.172], [-9.332, 5.362, 15.615], [-0.122, 5.443, 15.661], [1.095, 3.528, 15.662], [-2.837, 9.341, 15.664], [-8.082, 3.484, 15.668], [-1.5, 7.41, 15.766], [-8.393, 7.386, 16.37], [0.779, 7.393, 16.404], [-5.77, 3.47, 16.421], [-5.137, 9.318, 16.463], [0.124, 1.509, 16.518], [-2.49, 5.442, 16.53], [-2.212, 1.509, 17.185], [-4.83, 5.44, 17.189], [-7.441, 9.337, 17.17], [-3.493, 3.448, 17.228], [-6.106, 7.346, 17.165], [3.037, 7.344, 17.189], [-0.95, 9.119, 17.88], [-7.479, 5.182, 17.848], [1.692, 5.17, 17.845], [-3.434, 7.627, 17.869], [-9.951, 3.695, 17.881], [-0.794, 3.714, 17.943], [-3.478, 10.33, 17.918], [-10.002, 6.392, 17.901], [-0.847, 6.416, 17.939], [-2.83, 2.488, 19.363], [-5.446, 6.408, 19.373], [-8.053, 10.323, 19.367], [-5.395, 3.718, 19.392], [-7.995, 7.618, 19.366], [1.156, 7.623, 19.369], [-2.903, 5.195, 19.407], [-5.513, 9.095, 19.382], [-0.273, 1.254, 19.397], [-8.048, 3.446, 20.084], [1.11, 3.444, 20.09], [-1.516, 7.377, 20.091], [-2.846, 9.362, 20.091], [-9.375, 5.434, 20.083], [-0.226, 5.448, 20.077], [-6.418, 11.298, 20.836], [-1.192, 3.462, 20.841], [-3.817, 7.392, 20.845], [-7.084, 5.425, 20.842], [2.08, 5.423, 20.83], [-0.549, 9.353, 20.837], [-3.503, 3.477, 21.589], [-6.111, 7.405, 21.602], [3.04, 7.39, 21.588], [-4.786, 5.414, 21.606], [-7.388, 9.318, 21.588], [-2.165, 1.485, 21.573], [-6.167, 3.239, 22.31], [-8.764, 7.135, 22.287], [0.372, 7.148, 22.277], [-4.723, 9.584, 22.292], [0.512, 1.736, 22.291], [-2.122, 5.668, 22.296], [-8.705, 4.432, 22.317], [0.435, 4.453, 22.292], [-2.178, 8.361, 22.316], [-4.136, 4.452, 23.757], [-6.742, 8.373, 23.794], [2.393, 8.348, 23.745], [-6.688, 5.694, 23.833], [2.48, 5.644, 23.778], [-4.076, 1.749, 23.802], [-4.206, 7.15, 23.822], [-6.811, 11.053, 23.787], [-1.605, 3.2, 23.758], [-9.355, 5.428, 24.508], [-0.187, 5.377, 24.431], [-2.825, 9.359, 24.496], [-8.068, 3.506, 24.512], [1.099, 3.446, 24.469], [-1.538, 7.431, 24.466]]}}], "notes_on_the_results": {"notes": ["in its cell the two crystals have mixed, so the interface isn't abrupt: the barrier there is that of the mixed layer found, and not of the contact's own crystal and face, and the interface energy includes the heat of that reaction, as far as this thin cell and short search let it go", "the search could add or remove atoms at the chemical potentials given, as if from a reservoir, and the interface energy includes what that gained; had the two crystals been their only source, with pure elements left over, the same cells would give 0.98 J/m², or less if those elements reacted in turn"]}, "run_times": ["structure search with the learned potential PET-MAD (256 atoms): 1,495 s on 16 vCPUs (AMD EPYC).", "r²SCAN relaxation in our DFT code (256 atoms): 439 s on 60 vCPUs (Intel Xeon).", "r²SCAN single point in our DFT code (256 atoms): 905 s on 60 vCPUs (AMD EPYC)."]}